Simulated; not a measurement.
{"formula": "K2Co(HPO3)2·2H2O", "space_group": "C2/m", "property": "effective masses", "method": {"name": "r²SCAN+U without spin–orbit coupling or phonons, as the bare bands' conductivity masses, averaged over each edge's carriers at 300 K", "program": "The DFT code and BoltzTraP2 26.3.1"}, "notes": ["A carrier's mass is the harmonic mean over directions.", "The distance to the next band is the least at one k-point, among the states within 0.1 eV of the edge.", "The masses are averaged over magnetic domains.", "The moments are held in their order, which a real crystal may have lost at 300 K. Another order, even of nearly the same energy, can halve or double a heavy mass.", "Values are capped at 50 mₑ. A heavier mass is only rough, and the interpolation's noise can make it far too light.", "These masses can depend strongly on the U, and with the same U two codes differed by a quarter in one of our tests. Real carriers in such a crystal may hop as small polarons, which are left out.", "The remaining notes are on the crystal's structure and ground state.", "In our tests on oxides, the gap in r²SCAN with a U missed measured ones by 0.5 eV on average, and was about as often too wide as too narrow.", "r²SCAN+U can choose the wrong magnetic order, or give one to a crystal that really has none."], "caution": "Some of these results are doubtful; see the notes after them.", "values": {"electron_mass_mₑ": "over 50", "electron_masses_by_direction_mₑ": {"along b": "over 50", "at 20° from [101]": "over 50", "at 12° from [10−1]": "over 50"}, "electron_density_of_states_mass_mₑ": 26, "effective_density_of_conduction_states_at_300_K_per_cm3": 3.3e+21, "distance_to_the_next_conduction_band_of_its_spin_eV": 0.97, "hole_mass_mₑ": 4.4, "hole_masses_by_direction_mₑ": {"along b": 1.5, "along a": "over 50", "normal to the ab plane": "over 50"}, "hole_density_of_states_mass_mₑ": 10, "effective_density_of_valence_states_at_300_K_per_cm3": 7.9e+20, "distance_to_the_next_valence_band_of_its_spin_eV": 0.07}, "structure": {"cell": {"a": 12.585, "b": 5.318, "c": 7.32, "beta": 115.88}, "sites": [["K", "4i", 0.3373, 0, 0.2134], ["Co", "2a", 0, 0, 0], ["H", "4i", 0.2301, 0, 0.6134], ["H", "8j", 0.0316, 0.1485, 0.3513], ["P", "4i", 0.3505, 0, 0.757], ["O", "4i", 0.0151, 0, 0.7157], ["O", "4i", 0.4223, 0, 0.6343], ["O", "8j", 0.1349, 0.2636, 0.1159]], "relaxed_in": "r²SCAN+U (U = 2.3 eV on Co)", "starting_structure": "a measured one from the Crystallography Open Database"}, "ground_state": {"method": "r²SCAN+U", "program": "dft", "energy_above_hull_meV_per_atom": 45, "magnetic_order": "antiferromagnetic"}, "notes_on_the_results": {"notes": ["Electrons: 200 mₑ along b, 700 at 20° from [101] and 2600 at 12° from [10−1], with a harmonic mean of 440. Their density-of-states mass, with all bands and valleys, is 25.8 mₑ. At the edge's own wavevector, the next band of its spin lies 1.06 eV higher. Among the states within 0.1 eV of the edge, that vertical distance falls to about 0.97 eV.", "Holes: 1.49 mₑ along b, 54 along a and 1200 normal to the ab plane, with a harmonic mean of 4.36. Their density-of-states mass, with all bands and valleys, is 9.95 mₑ. At the edge's own wavevector, the next band of its spin lies 0.17 eV lower. Among the states within 0.1 eV of the edge, that vertical distance falls to about 0.07 eV.", "The magnetic cell is twice as large as the crystal's primitive cell. That folds the bands, so the next band can be the same one, brought from another wavevector.", "The remaining notes are on the crystal's structure and ground state.", "The lowest calculated mixture of competing phases rests on the fitted energy of Co, with which that metal's compounds are usually off by 0.1 eV for each of its atoms, and seldom by over 0.3. Alloys and other metal-rich compounds of Co are left out in r²SCAN+U, and one of them might lower the mixture."], "on_the_method": {"known_error": "We have no test on magnets or on bands as narrow as its electrons' and holes', whose masses depend strongly on the functional and the U, and whose real carriers often hop as small polarons."}}, "run_times": {"this_property": ["r²SCAN+U single point with band energies, 5 runs (38 atoms, 96 k-points, spin-polarised): from 40 s (bands at 62 k-points) to 2.3 min (bands at 320 k-points) on 16 vCPUs (AMD EPYC), summing to 7.6 min.", "BoltzTraP2, band interpolation and Boltzmann transport (38 atoms, 8 bands, 598 irreducible k-points): 7 s on 4 vCPUs (AMD EPYC).", "Together these used 2.0 vCPU-hours."]}}